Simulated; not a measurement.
{"formula": "Tl2NpF6", "space_group": "Cmcm", "property": "Mössbauer parameters", "of": {"nucleus": "237Np"}, "method": {"name": "r²SCAN", "program": "dft", "known_error": "In our tests its isomer shifts missed 6 measured ones by 6 mm/s on average, of a range of 92."}, "notes": ["The parameters are for atoms at rest. They are calculated with harder PAW data than usual. Velocities are for the γ ray of 59.54 keV. They are calculated without the U, on the structure and in the magnetic order that r²SCAN+U gave. The coupling is eQVzz, for the ground level's tabulated quadrupole moment Q of +3886 mb (Stone, IAEA, INDC(NDS)-0833, 2021).", "The isomer shift is against NpAl₂, from the density at the nucleus by a straight line that is fitted to the measured shifts of 6 sites. So few sites, of which only one is in a metal, make the known error itself unsure. The one of Np(VI) was missed by 16 mm/s when it was left out of the fit. We haven't compared this nucleus's calculated couplings with measured ones.", "Spin–orbit coupling is left out, which can move the gradients at and beside Tl and Np. In our tests it moved some heavy elements' by next to nothing, and Bi's in Bi₂Se₃ by over half.", "The gradients are those of the magnetic state, whose order, uneven filling of the orbitals or slight distortion can give a site a gradient or an asymmetry that the structure's symmetry forbids.", "The remaining notes are on the crystal's structure and ground state.", "The ground state's moments on neptunium are the spins alone, without the orbital moments that spin–orbit coupling brings. The real moments on neptunium, and their order, may be quite different, or they may vanish.", "With spin–orbit coupling a gap in r²SCAN+U is usually too narrow, so it needn't be nearer the real one than the gap without.", "r²SCAN+U can choose the wrong magnetic order, or give one to a crystal that really has none."], "caution": "The crystal's structure or ground state is in some doubt; see the notes after the results.", "values": {"sites": {"Np": {"isomer_shift_mm_per_s": -6, "quadrupole_coupling_mm_per_s": null}}}, "structure": {"cell": {"a": 6.996, "b": 11.983, "c": 7.488}, "sites": [["Tl", "8f", 0, 0.1542, 0.0033], ["Np", "4c", 0, 0.447, 0.25], ["F", "8f", 0, 0.3974, 0.5415], ["F", "8g", 0.1932, 0.2991, 0.25], ["F", "8g", 0.2087, 0.02, 0.25]], "relaxed_in": "r²SCAN+U (U = 1 eV on Np)", "starting_structure": "a calculated one from the Materials Project"}, "ground_state": {"method": "r²SCAN+U", "program": "dft", "energy_above_hull_meV_per_atom": 0, "magnetic_order": "ferromagnetic", "kind_of_order_is_decided_in_this_method": false}, "notes_on_the_results": {"notes": ["At Np the calculation gives a quadrupole coupling eQVzz of +36.07 mm/s, from Vzz = +18.4 along c and η = 0.84, with Vzz in 10²¹ V/m².", "No quadrupole coupling is given as a value, since the f shell may be partly filled, and this calculation can't be relied on for which of its orbitals are filled.", "No hyperfine field is given, since at Np it usually comes mostly from the 5f electrons' orbital moment, which needs spin–orbit coupling.", "The remaining notes are on the crystal's structure and ground state.", "The magnetic order is undecided, since the lowest states are too close to rank with confidence.", "The electrons with a U may settle in several states, and this is the lowest that a search found in this cell."]}, "run_times": {"this_property": ["r²SCAN single point (18 atoms, 36 k-points, spin-polarised): 87 s on 4 vCPUs (Intel Xeon).", "r²SCAN single point (18 atoms, 128 k-points, spin-polarised): 21 s on 16 vCPUs (AMD EPYC).", "r²SCAN single point with electric field gradients (18 atoms, 128 k-points, spin-polarised, 800 eV cutoff): 89 s on 16 vCPUs (Intel Xeon).", "Together these used 35 vCPU-minutes."]}}